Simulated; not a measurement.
{"series": "Guests put into the same voids of amorphous Ta₂N, in which only the guest changes", "guest": "Ga", "host": "amorphous Ta₂N", "what": "One extra Ga atom, put in turn into each cell's roomiest void and the roomiest that lies 4.5 Å or more from that, and the lowest way that was found out of the place in which it comes to rest. That can be the site of a host atom, which it has pushed away. These are single hops, often uphill or with neighbours moving too, and not a path across the film.", "method": "Plane-wave PAW DFT in our DFT code, in neutral cells at the host's own lattice, with a Gaussian smearing of 0.1 eV and no vibrational terms. r²SCAN relaxed the atoms to about 0.025 eV/Å, and ran climbing-image elastic bands to 0.06, at the one k-point (¼, ¼, ¼) and without the program's default test that a top has only one unstable direction. Its energies are single points with a search for lower electronic states, on a shifted 2×2×2 mesh, with a smooth cutoff centred on 510 eV, and are extrapolated to no smearing. PBEsol and RPBE have the same structures, scaled to the host's volume in that functional, with no relaxation or search of their own, so a very low barrier can come out negative. They start from r²SCAN's state, or for a foreign guest from V to Ni afresh, with a moment on it.", "search": "The learned potential PET-MAD-S 1.6 let the guest fall, up to six times, to any lower state that it found within 2 Å or behind a barrier under 0.3 eV. It then pulled it in up to 16 directions until it rested in a well 2 Å or more away, and relaxed up to six of those paths. r²SCAN ran up to four of the lowest. From r²SCAN's start, another learned potential then made bands to up to 32 points around the guest, and r²SCAN ran up to three of the lowest. Where r²SCAN met a lower start, both searches proposed again from there, for up to six rounds in all. r²SCAN's lowest band from the last start that moves the guest 1.8 Å or more is given, with any that ends in a well preferred. In 2 of the voids a like guest's result pointed to a much lower path or site, so its path, or its whole structure with this guest in its place, was tried too, with more rounds from any lower start. ", "definitions": "The solution energy is the cell's with the guest, less the host's and that of an atom of the guest's element. Where the host relaxed to a lower state once the guest was taken out, that state is the reference (host_settled_by_eV). The barrier is the path's top over its start, and the top over the element is the sum of those two. Any settling of the glass along the path counts in its top and end. An element's reference is its crystal, relaxed in each functional: orthorhombic (α) Ga. A rate is (kT/h) exp(−barrier/kT), with that prefactor assumed, for a guest that is already at the start. It ignores the hop back, and so is no rate of diffusion. Neighbours lie within 0.45 Å of the sum of the two covalent radii. Charges and volumes are Bader's, and are null where the program warned of unstable basins at or beside the guest, and for Be, whose charges proved erratic. Moments are Hirshfeld's, and in a host that is otherwise no magnet a small one on the cell alone may be an artefact. atoms_near lists those within 3.6 Å of the guest, by their x, y and z from it in Å. band is at the one k-point, and gives each image's distance of the guest from its start in Å, and its energy in eV. Of the other bands, an unfinished one was usually stopped as too high, so its top is no saddle, and one to no well ends under 0.05 eV below its top. band's_warnings are the program's own codes. estimated_change_at_a_relaxed_volume_eV comes from the pressures and the bulk modulus, and isn't included in any value.", "lab_check": "This missed its check. It rests on three loose measurements of Cu's activation energy, with a mark of 25% on average. The last probably includes the energy of solution, and our mean top over the element is 58% under it. We found no value that we could use for amorphous Ta–N, Ta–Si–N, Ti–Si–N, W–N or a carbide. In 32 scored cases in metallic glasses the same barrier was on average 53% off, and too low in all. So these single hops' barriers and rates shouldn't be taken for those of long-range diffusion. No solution energy was checked.", "known_errors": "Sites differ, so in nitrides and carbides a case's mean solution energy has a standard error of about 0.24 eV (34% of its typical size), and its mean barrier one of 0.23 eV (18%). In other hosts those are 0.16 eV (26%) and 0.18 eV (16%). A missed path leaves a barrier too high, and a missed site leaves a solution energy too high and usually its barrier too low. A settling of the glass that no run exposed counts as binding, and leaves a solution energy too low. The later rounds of the search lowered the first round's top by over 0.1 eV in 161 of 791 voids. In 5% of hops the motion across the top is chiefly the host's, so the barrier of the guest's own step may differ. In 15 cases, a search twice as hard from another seed moved 90 solution energies by a mean of 0.24 eV (31% of their mean size): 22 down and 14 up by over 0.1 eV, and at worst by 2.0. It moved 88 barriers by a mean of 0.29 eV (22% of their mean size): 22 down and 24 up by over 0.1 eV, and at worst by 2.5. It moved those 15 cases' mean barriers by a mean of 0.16 eV (12% of their mean size). Going from the one k-point to the mesh moved 1309 barriers of voids and vacancies by a mean of 0.05 eV (5% of their mean size), and a 3×3×3 mesh then moved 16 voids' barriers by a mean of 0.02 eV (1% of their mean size). VASP's r²SCAN, on the same structures, differed from 23 barriers by a mean of 0.005 eV (0.5% of their mean size). The test of a top's order left 13 voids' barriers unchanged, 12 of them in metallic glasses. Three more, in trial cells of nitrides, gave no comparison, as the repeat found a lower start. No larger cell was tried.", "the_host": {"cells": "3 periodic cells with no surface, chosen from four or five for a low energy and no strong Bragg peak, though so small a cell can be partly ordered or demixed. Learned potentials quenched them from the melt (NEP89, under 1 GPa, at about 600 K/ps; PET-MAD-S 1.6 at about 3000 K/ps), with springs to keep hot anions from pairing. The learned PET-MAD-S 1.6 annealed each briefly and kept whichever of 460 or more local disturbances, swaps of unlike atoms among them, lowered it, and r²SCAN relaxed it to about zero stress. Such a glass can still settle further, and a deposited film can be more porous, less pure or crystalline.", "atoms_in_a_cell": {"N": 36, "Ta": 72}, "in_r²SCAN_without_spin": {"density_g_cm3": 14.87, "one_cell's_rough_bulk_modulus_GPa": 240, "states_at_the_Fermi_level_per_eV_and_atom": 0.42, "mean_Bader_charges_e": {"N": -1.76, "Ta": 0.88}}}, "over_the_voids": {"solution_energy_eV": {"count": 6, "mean": {"PBEsol": -0.49, "RPBE": -0.1}, "r²SCAN's_range": [-1.1, 0.62], "r²SCAN's_standard_error": 0.3, "methods'_agreement_beyond_0.05_eV": {"on_each_member's_sign": {"agree": 5, "disagree": 0, "too_close_to_tell": 1}, "on_each_pair's_order": {"agree": 13, "disagree": 0, "too_close_to_tell": 2}}}, "barrier_eV": {"count": 6, "mean": {"r²SCAN": 2.14, "PBEsol": 2.24, "RPBE": 1.96}, "r²SCAN's_range": [3.47], "r²SCAN's_standard_error": 0.42, "methods'_agreement_beyond_0.05_eV": {"on_each_member's_sign": {"agree": 6, "disagree": 0}, "on_each_pair's_order": {"agree": 14, "disagree": 0, "too_close_to_tell": 1}}}, "top_over_the_element_eV": {"count": 6, "mean": {"r²SCAN": 1.91, "PBEsol": 1.75, "RPBE": 1.87}, "r²SCAN's_range": [0.68, 2.81], "r²SCAN's_standard_error": 0.32, "methods'_agreement_beyond_0.05_eV": {"on_each_member's_sign": {"agree": 6, "disagree": 0}, "on_each_pair's_order": {"agree": 12, "disagree": 2, "too_close_to_tell": 1}}}}, "voids": [{"cell": 1, "solution_energy_eV": {"r²SCAN": -0.86, "PBEsol": -1.07, "RPBE": -0.68}, "barrier_eV": {"r²SCAN": 3.09, "PBEsol": 3.33, "RPBE": 2.88}, "top_over_the_element_eV": {"r²SCAN": 2.22, "PBEsol": 2.25, "RPBE": 2.2}, "end_over_start_eV": {"r²SCAN": 1.83, "PBEsol": 2.04, "RPBE": 1.74}, "log10_of_the_hop's_rate_per_s": {"100 °C": {"r²SCAN": -28.8, "PBEsol": -32.0, "RPBE": -26.1, "spread": 5.9}, "400 °C": {"r²SCAN": -10.0, "PBEsol": -11.7, "RPBE": -8.4, "spread": 3.3}}, "host_settled_by_eV": {"r²SCAN": 0.26}, "in_r²SCAN": {"start's_distance_from_the_void_Å": 0.5, "at_the_start": {"neighbours": {"Ta": {"count": 8, "shortest_Å": 2.55, "mean_Å": 2.74}}, "charge_e": -0.7, "volume_Å³": 16.8, "moment_μB": 0.0, "atoms_near": "Ta 0.77 2.19 1.07; Ta 1.71 -1.91 -0.69; Ta -0.47 -1.06 -2.41; Ta -0.72 -0.34 2.59; Ta -1.41 -2.34 0.02; N -2.41 -0.78 1.20; Ta 1.16 1.57 -2.04; Ta 2.34 -0.08 1.59; N 1.64 -0.47 -2.31; Ta -2.16 1.55 1.21; N -0.96 1.07 -2.68; N -1.33 2.86 -0.05; N 1.00 0.97 2.84; N 1.65 2.99 -0.59; N 0.47 -3.44 0.30; Ta 0.92 -2.63 2.14"}, "host_atoms_displaced_over_1_Å_at_the_start": {"N": 2}, "rise_in_the_cell's_pressure_on_insertion_GPa": 1.05, "estimated_change_at_a_relaxed_volume_eV": {"solution_energy": -0.01, "barrier": -0.15}, "at_the_top": {"neighbours": {"N": {"count": 1, "shortest_Å": 1.97, "mean_Å": 1.97}, "Ta": {"count": 7, "shortest_Å": 2.48, "mean_Å": 2.92}}, "charge_e": -0.1, "volume_Å³": 17.1, "moment_μB": 0.0}, "moving_most_across_the_top": "the guest", "at_the_end": {"neighbours": {"N": {"count": 2, "shortest_Å": 2.2, "mean_Å": 2.26}, "Ta": {"count": 7, "shortest_Å": 2.57, "mean_Å": 2.72}}, "charge_e": -0.41, "volume_Å³": 15.3, "moment_μB": 0.0}, "jump_Å": 4.08, "neighbours_left_behind": 7, "other_atoms_that_moved_over_1_Å": ["Ta 1.1"], "band": [[0.0, 0.0], [0.0, 0.25], [0.0, 0.3], [0.1, 0.94], [0.7, 1.43], [1.6, 2.13], [2.1, 2.7], [2.7, 3.1], [3.5, 2.39], [3.9, 1.87], [4.1, 1.73]], "other_bands'_tops_eV": ["3.24 (unfinished)", "3.60 (unfinished)", "3.72 (unfinished)"], "moved_with_spin": false, "rise_in_the_cell's_pressure_from_start_to_top_GPa": 2.11}}, {"cell": 1, "solution_energy_eV": {"PBEsol": 0.33, "RPBE": 0.68}, "barrier_eV": {"PBEsol": 0.63, "RPBE": 0.54}, "top_over_the_element_eV": {"PBEsol": 0.96, "RPBE": 1.22}, "end_over_start_eV": {"PBEsol": -0.13}, "log10_of_the_hop's_rate_per_s": {"100 °C": {"r²SCAN": 4.0, "PBEsol": 4.4, "RPBE": 5.6, "spread": 1.6}, "400 °C": {"r²SCAN": 8.2, "PBEsol": 8.4, "RPBE": 9.1, "spread": 0.9}}, "in_r²SCAN": {"start's_distance_from_the_void_Å": 0.6, "at_the_start": {"neighbours": {"N": {"count": 1, "shortest_Å": 2.09, "mean_Å": 2.09}, "Ta": {"count": 9, "shortest_Å": 2.5, "mean_Å": 2.86}}, "charge_e": -0.33, "volume_Å³": 15.2, "moment_μB": 0.0, "atoms_near": "N -0.91 1.13 -1.50; Ta 0.66 -1.90 1.48; Ta 1.62 1.35 -1.43; Ta -0.07 0.55 2.67; Ta -1.63 2.22 0.04; Ta 1.97 -1.71 -1.04; Ta -0.55 -0.46 -2.74; N -2.02 -1.40 -1.48; N -1.54 -0.92 2.26; N 2.40 1.51 0.54; Ta -2.60 -1.25 0.49; N 1.77 -0.43 2.56; Ta 0.83 3.00 1.06; Ta -0.78 -3.05 -1.06; N 0.53 -2.29 -2.53"}, "host_atoms_displaced_over_1_Å_at_the_start": {}, "rise_in_the_cell's_pressure_on_insertion_GPa": 1.35, "estimated_change_at_a_relaxed_volume_eV": {"solution_energy": -0.04, "barrier": -0.05}, "at_the_top": {"neighbours": {"N": {"count": 1, "shortest_Å": 2.02, "mean_Å": 2.02}, "Ta": {"count": 8, "shortest_Å": 2.44, "mean_Å": 2.86}}, "charge_e": -0.24, "volume_Å³": 15.4, "moment_μB": 0.0, "atoms_near": "N 1.54 1.31 0.00; Ta 0.61 1.14 -2.07; Ta -0.70 -2.26 0.76; Ta -0.90 0.23 2.34; Ta 1.07 -1.99 -1.48; Ta -0.08 2.74 0.63; N 0.56 -1.60 2.28; N -1.78 0.95 -2.02; N -2.42 -1.10 1.67; Ta 2.11 1.37 2.09; Ta -2.50 2.08 -0.54; Ta 3.35 0.03 -0.07; Ta -1.50 -0.70 -3.17"}, "moving_most_across_the_top": "the guest", "at_the_end": {"neighbours": {"N": {"count": 2, "shortest_Å": 2.01, "mean_Å": 2.08}, "Ta": {"count": 7, "shortest_Å": 2.54, "mean_Å": 2.7}}, "charge_e": -0.28, "volume_Å³": 15.3, "moment_μB": 0.0}, "jump_Å": 2.26, "neighbours_left_behind": 6, "other_atoms_that_moved_over_1_Å": ["N 1.0"], "band": [[0.0, 0.0], [0.2, 0.44], [0.5, 0.66], [1.1], [1.7, 0.57], [2.0, 0.2], [2.3, 0.03]], "other_bands'_tops_eV": ["1.12 (unfinished)", "1.50 (unfinished)", "1.50 (unfinished)", "1.51 (unfinished)"], "moved_with_spin": false, "rise_in_the_cell's_pressure_from_start_to_top_GPa": 0.7}}, {"cell": 2, "solution_energy_eV": {"r²SCAN": 0.04, "PBEsol": -0.01}, "barrier_eV": {"r²SCAN": 2.15, "PBEsol": 2.29, "RPBE": 1.93}, "top_over_the_element_eV": {"r²SCAN": 2.19, "PBEsol": 2.28, "RPBE": 2.16}, "end_over_start_eV": {"r²SCAN": 1.85, "PBEsol": 2.01, "RPBE": 1.64}, "log10_of_the_hop's_rate_per_s": {"100 °C": {"r²SCAN": -16.2, "PBEsol": -18.1, "RPBE": -13.2, "spread": 4.9}, "400 °C": {"r²SCAN": -3.0, "PBEsol": -4.0, "RPBE": -1.3, "spread": 2.7}}, "in_r²SCAN": {"start's_distance_from_the_void_Å": 0.1, "at_the_start": {"neighbours": {"Ta": {"count": 8, "shortest_Å": 2.48, "mean_Å": 2.64}}, "charge_e": -1.09, "volume_Å³": 16.4, "moment_μB": 0.0, "atoms_near": "Ta 2.28 0.99 -0.09; Ta -2.04 -0.58 1.39; Ta -1.45 -1.33 -1.61; Ta 1.81 -1.85 -0.12; Ta -1.77 1.83 -0.62; Ta 0.76 -0.61 2.47; Ta 0.01 2.10 1.64; N -1.09 0.67 -2.43; Ta 1.11 0.04 -2.79; N 2.08 1.13 2.06; N -2.05 -2.42 0.34; N 1.77 1.83 -2.05; N 1.26 3.06 0.34"}, "host_atoms_displaced_over_1_Å_at_the_start": {}, "rise_in_the_cell's_pressure_on_insertion_GPa": 1.97, "estimated_change_at_a_relaxed_volume_eV": {"solution_energy": -0.08, "barrier": -0.22}, "at_the_top": {"neighbours": {"Ta": {"count": 8, "shortest_Å": 2.48, "mean_Å": 2.74}}, "charge_e": -1.04, "volume_Å³": 17.8, "moment_μB": 0.0, "atoms_near": "Ta 1.62 0.37 1.84; Ta -2.34 0.93 -0.49; Ta -0.95 -1.26 2.06; Ta -0.58 -0.81 -2.40; Ta 2.32 0.26 -1.27; Ta 0.17 2.11 -1.80; Ta 1.74 -2.21 0.79; N -2.46 -1.04 -1.65; N 3.06 -0.50 0.64; N -2.87 -0.25 1.35; N 1.11 0.62 -2.98; Ta 1.16 2.93 1.02; Ta -0.11 -3.37 -0.81; Ta -2.94 -2.07 0.09"}, "moving_most_across_the_top": "the guest", "at_the_end": {"neighbours": {"Ta": {"count": 9, "shortest_Å": 2.5, "mean_Å": 2.76}}, "charge_e": -1.04, "volume_Å³": 17.0, "moment_μB": 0.0}, "jump_Å": 3.24, "neighbours_left_behind": 5, "other_atoms_that_moved_over_1_Å": ["N 2.2", "N 1.2"], "band": [[0.0, 0.0], [0.2, 0.69], [0.4, 0.37], [0.3, 1.16], [1.2, 1.53], [2.5], [3.2, 1.6]], "other_bands'_tops_eV": ["2.48 (unfinished)", "2.76 (unfinished)", "2.76 (unfinished)"], "moved_with_spin": false, "rise_in_the_cell's_pressure_from_start_to_top_GPa": 1.95}}, {"cell": 2, "doubts": ["Some of these results are doubtful; see the notes after them."], "solution_energy_eV": {"r²SCAN": 0.62, "RPBE": 0.62}, "barrier_eV": {"r²SCAN": 1.72, "PBEsol": 1.9, "RPBE": 1.58}, "top_over_the_element_eV": {"r²SCAN": 2.34, "PBEsol": 2.13, "RPBE": 2.19}, "end_over_start_eV": {"r²SCAN": 0.27, "PBEsol": 0.54, "RPBE": 0.39}, "log10_of_the_hop's_rate_per_s": {"100 °C": {"r²SCAN": -10.3, "PBEsol": -12.8, "RPBE": -8.4, "spread": 4.4}, "400 °C": {"r²SCAN": 0.3, "PBEsol": -1.1, "RPBE": 1.3, "spread": 2.4}}, "in_r²SCAN": {"start's_distance_from_the_void_Å": 0.8, "at_the_start": {"neighbours": {"N": {"count": 1, "shortest_Å": 2.32, "mean_Å": 2.32}, "Ta": {"count": 8, "shortest_Å": 2.49, "mean_Å": 2.83}}, "charge_e": -0.34, "volume_Å³": 16.1, "moment_μB": 0.0, "atoms_near": "N -0.52 -2.24 -0.32; Ta -0.84 0.89 -2.17; N 2.00 -1.25 -1.09; Ta 0.74 0.47 2.48; Ta -1.52 -1.54 1.60; Ta 2.70 0.14 0.30; Ta 1.43 2.46 -0.62; Ta 0.45 -1.87 -2.36; Ta -2.30 -1.57 -1.25; Ta 1.37 -2.75 0.32; N 2.16 1.90 1.29; N -1.42 0.30 2.81; N -3.11 -0.67 0.53; N -2.59 1.95 -0.10; N -0.35 2.80 -1.67; N -1.28 -1.03 -3.13; Ta -1.34 3.19 0.92"}, "host_atoms_displaced_over_1_Å_at_the_start": {"N": 1}, "rise_in_the_cell's_pressure_on_insertion_GPa": 2.31, "estimated_change_at_a_relaxed_volume_eV": {"solution_energy": -0.11, "barrier": -0.09}, "at_the_top": {"neighbours": {"N": {"count": 1, "shortest_Å": 2.29, "mean_Å": 2.29}, "Ta": {"count": 8, "shortest_Å": 2.53, "mean_Å": 2.89}}, "charge_e": -0.35, "volume_Å³": 16.9, "moment_μB": 0.0, "atoms_near": "N -0.10 2.00 -1.12; Ta -0.12 0.40 -2.50; Ta -0.92 -2.02 1.49; Ta 1.15 0.07 2.43; N -0.18 -2.69 -0.49; N -1.07 -0.20 2.66; Ta -0.61 2.80 0.76; Ta 2.96 -0.29 0.05; Ta 1.99 1.97 -1.04; Ta -2.51 0.83 1.53; N 2.55 1.46 1.08; N 2.30 -1.68 -1.34; Ta -2.14 -2.11 -1.11; N -2.48 2.39 0.08; N -1.10 -1.56 -2.91; Ta 0.79 -2.31 -2.62"}, "moving_most_across_the_top": "N, 3.4 Å from the guest", "at_the_end": {"neighbours": {"Ta": {"count": 8, "shortest_Å": 2.51, "mean_Å": 2.77}}, "charge_e": -0.75, "volume_Å³": 18.3, "moment_μB": 0.0}, "jump_Å": 2.5, "neighbours_left_behind": 6, "other_atoms_that_moved_over_1_Å": ["N 2.3", "N 1.5"], "band": [[0.0, 0.0], [0.1, 0.5], [0.2, 0.43], [0.6, 0.44], [0.3, 0.53], [0.5, 0.66], [0.7, 1.66], [0.6, 1.23], [1.1, 0.84], [1.9, 0.56], [2.5, 0.29]], "other_bands'_tops_eV": ["2.15 (unfinished)", "2.97 (unfinished)", "6.33 (unfinished)"], "moved_with_spin": false, "rise_in_the_cell's_pressure_from_start_to_top_GPa": 0.86}, "notes_on_the_results": {"doubts": ["The motion across the top is chiefly that of other atoms, so the barrier of the hopping atom's own step may differ."]}}, {"cell": 3, "doubts": ["Some of these results are doubtful; see the notes after them."], "solution_energy_eV": {"r²SCAN": -1.1, "PBEsol": -1.4, "RPBE": -0.87}, "barrier_eV": {"r²SCAN": 1.78, "RPBE": 1.72}, "top_over_the_element_eV": {"r²SCAN": 0.68, "PBEsol": 0.46, "RPBE": 0.84}, "end_over_start_eV": {"r²SCAN": 1.6, "PBEsol": 1.64, "RPBE": 1.6}, "log10_of_the_hop's_rate_per_s": {"100 °C": {"r²SCAN": -11.1, "PBEsol": -12.3, "RPBE": -10.3, "spread": 2.0}, "400 °C": {"r²SCAN": -0.2, "PBEsol": -0.8, "RPBE": 0.3, "spread": 1.1}}, "host_settled_by_eV": {"r²SCAN": 0.77}, "in_r²SCAN": {"start's_distance_from_the_void_Å": 0.3, "at_the_start": {"neighbours": {"N": {"count": 1, "shortest_Å": 2.3, "mean_Å": 2.3}, "Ta": {"count": 9, "shortest_Å": 2.62, "mean_Å": 2.88}}, "charge_e": -0.31, "volume_Å³": 15.7, "moment_μB": 0.0, "atoms_near": "N 1.83 -0.79 1.15; N 1.77 1.48 -0.92; Ta -0.36 -2.43 -0.92; Ta -1.12 2.18 1.06; Ta -2.20 -1.19 1.06; Ta -1.53 0.04 -2.33; Ta 1.48 -0.11 -2.51; Ta 0.63 0.18 2.87; Ta 0.47 -2.36 1.80; Ta 0.26 2.41 -1.93; Ta 3.10 0.55 0.25; N 0.70 2.41 2.07; N -2.90 0.83 1.26; N 1.38 -2.32 -2.15; Ta 2.58 -2.27 -0.38"}, "host_atoms_displaced_over_1_Å_at_the_start": {"N": 1, "Ta": 1}, "rise_in_the_cell's_pressure_on_insertion_GPa": 0.44, "estimated_change_at_a_relaxed_volume_eV": {"solution_energy": -0.03, "barrier": -0.13}, "at_the_top": {"neighbours": {"N": {"count": 1, "shortest_Å": 1.92, "mean_Å": 1.92}, "Ta": {"count": 6, "shortest_Å": 2.46, "mean_Å": 2.68}}, "charge_e": -0.28, "volume_Å³": 16.6, "moment_μB": 0.0, "atoms_near": "N -0.59 0.52 1.75; Ta 0.69 -0.17 -2.35; Ta -0.41 -1.74 1.87; Ta -0.80 2.31 -1.14; Ta 1.43 -2.22 -0.67; Ta 1.12 2.02 1.55; Ta -1.80 -1.96 -1.06; N -0.22 -3.29 0.05; N -2.28 -2.15 1.29; N -0.31 3.36 0.56; Ta -1.98 0.30 -2.89"}, "moving_most_across_the_top": "the guest", "at_the_end": {"neighbours": {"N": {"count": 1, "shortest_Å": 1.97, "mean_Å": 1.97}, "Ta": {"count": 9, "shortest_Å": 2.52, "mean_Å": 2.83}}, "charge_e": -0.4, "volume_Å³": 15.3, "moment_μB": 0.0}, "jump_Å": 3.18, "neighbours_left_behind": 6, "other_atoms_that_moved_over_1_Å": ["Ta 1.6"], "band": [[0.0, 0.0], [0.0, 0.37], [0.0, 0.54], [0.0, 0.71], [0.1, 0.65], [0.2, 0.58], [0.8, 1.02], [1.5, 1.5], [2.2, 1.74], [2.8, 1.69], [3.2, 1.55]], "other_bands'_tops_eV": ["2.12", "1.89 (to no well)", "3.24 (unfinished)", "4.69 (unfinished)", "1.89 (unfinished)"], "moved_with_spin": false, "rise_in_the_cell's_pressure_from_start_to_top_GPa": 1.33}, "notes_on_the_results": {"doubts": ["The host settled by 0.8 eV around this guest, so its cell is no longer quite the one that other guests met."]}}, {"cell": 3, "took_the_site_of_a_host_atom": "N", "solution_energy_eV": {"PBEsol": -1.04, "RPBE": -0.55}, "barrier_eV": {"r²SCAN": 3.47, "PBEsol": 3.43, "RPBE": 3.12}, "top_over_the_element_eV": {"r²SCAN": 2.81, "PBEsol": 2.39, "RPBE": 2.57}, "end_over_start_eV": {"r²SCAN": 3.4, "PBEsol": 3.33, "RPBE": 3.13}, "log10_of_the_hop's_rate_per_s": {"100 °C": {"r²SCAN": -34.0, "PBEsol": -33.5, "RPBE": -29.3, "spread": 4.7}, "400 °C": {"r²SCAN": -12.8, "PBEsol": -12.6, "RPBE": -10.2, "spread": 2.6}}, "in_r²SCAN": {"start's_distance_from_the_void_Å": 2.4, "at_the_start": {"neighbours": {"Ta": {"count": 8, "shortest_Å": 2.51, "mean_Å": 2.72}}, "charge_e": -0.84, "volume_Å³": 17.2, "moment_μB": 0.0, "atoms_near": "Ta 2.49 -0.15 0.28; Ta -2.00 -1.22 -1.03; Ta -2.02 1.51 0.55; Ta 1.28 2.27 -0.38; Ta 0.73 -2.52 -0.72; Ta -0.05 -1.62 2.25; Ta 0.91 1.26 2.46; N -2.40 0.91 -1.45; N 1.78 -0.61 2.31; Ta 1.44 0.34 -2.64; N 2.40 -1.25 -1.53; N -1.08 3.17 -0.30; N -1.29 -3.12 -0.31; N -1.04 2.25 2.44; N 0.88 2.42 -2.38"}, "host_atoms_displaced_over_1_Å_at_the_start": {"N": 1, "Ta": 2}, "rise_in_the_cell's_pressure_on_insertion_GPa": 1.9, "estimated_change_at_a_relaxed_volume_eV": {"solution_energy": -0.08, "barrier": -0.15}, "at_the_top": {"neighbours": {"N": {"count": 2, "shortest_Å": 2.2, "mean_Å": 2.28}, "Ta": {"count": 9, "shortest_Å": 2.41, "mean_Å": 2.87}}, "charge_e": -0.11, "volume_Å³": 14.8, "moment_μB": 0.0}, "moving_most_across_the_top": "the guest", "at_the_end": {"neighbours": {"N": {"count": 1, "shortest_Å": 2.09, "mean_Å": 2.09}, "Ta": {"count": 8, "shortest_Å": 2.42, "mean_Å": 2.73}}, "charge_e": -0.27, "volume_Å³": 14.5, "moment_μB": 0.0}, "jump_Å": 3.1, "neighbours_left_behind": 5, "other_atoms_that_moved_over_1_Å": ["Ta 1.7", "N 1.4", "Ta 1.1"], "band": [[0.0, 0.0], [0.4, 0.36], [0.1, 0.5], [0.1, 1.62], [0.3, 2.11], [0.4, 1.57], [0.4, 1.57], [0.6, 2.26], [1.6, 2.99], [2.5, 3.55], [3.1, 3.5]], "other_bands'_tops_eV": ["3.75 (unfinished)", "3.92 (unfinished)", "5.20 (unfinished)", "5.23 (unfinished)"], "proposed_paths_that_gave_no_band": 1, "moved_with_spin": false, "rise_in_the_cell's_pressure_from_start_to_top_GPa": 1.4}}], "run_times": ["a search for paths on the learned potential PET-MAD-S 1.6 (109 atoms): 3,191 s on 16 vCPUs (AMD EPYC).", "r²SCAN relaxations and elastic bands in our DFT code, for a guest in a void, 12 runs (109 atoms): 922 to 2,925 s each on 16 vCPUs (AMD EPYC, AMD EPYC 9755, Intel Xeon).", "searches for saddles and their ends with a learned potential, and not DFT, 7 runs (109 atoms): 29 to 102 s each on one shared H100.", "searches for lower electronic states, and single points in r²SCAN, PBEsol and RPBE, in our DFT code, 7 runs (108 to 109 atoms): 1,809 to 12,832 s each on 16 vCPUs (AMD EPYC, AMD EPYC 9755, Intel Xeon).", "r²SCAN relaxations and elastic bands in our DFT code, for a guest in a void, 5 runs (109 atoms): 18 to 100 s each on one H100.", "a search for paths on the learned potential PET-MAD-S 1.6 (109 atoms): 768 s on 4 vCPUs (AMD EPYC).", "searches for lower electronic states, and single points in r²SCAN, PBEsol and RPBE, in our DFT code, 3 runs (108 to 109 atoms): 56 to 160 s each on one H100.", "r²SCAN relaxation of an element's crystal in our DFT code (4 atoms): 23 s on 8 vCPUs (AMD EPYC).", "PBEsol relaxation of an element's crystal in our DFT code (4 atoms): 18 s on 8 vCPUs (AMD EPYC).", "RPBE relaxation of an element's crystal in our DFT code (4 atoms): 18 s on 8 vCPUs (AMD EPYC).", "searches for lower electronic states, and single points in r²SCAN, PBEsol and RPBE, in our DFT code, 2 runs (108 atoms): 59 to 64 s each on one H200."]}